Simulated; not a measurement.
{"property": "adsorption energy", "adsorbate": "PH3", "adsorbate_name": "phosphine", "adsorbate_formula": "H3P", "surface": "α-quartz SiO₂(0001) with 9.7 geminal silanols per nm²", "series": ["Adsorption of the hydrides of Si, P, S and Cl on α-quartz SiO₂(0001) with 9.7 geminal silanols per nm², changing the element", "Adsorption of the hydrides of group 15 on α-quartz SiO₂(0001) with 9.7 geminal silanols per nm², changing the element", "Adsorption of the compounds MH3 on α-quartz SiO₂(0001) with 9.7 geminal silanols per nm², changing the central atom M", "Adsorption of PH3 on hydroxylated SiO₂, changing its form and face", "Adsorption of PH3 on α-quartz SiO₂(0001), changing how the surface is ended"], "definition": "The energy of the slab with one adsorbate, less those of the relaxed clean slab and the free adsorbate, so that a negative one means binding. It has no zero-point, thermal or spin–orbit term.", "method": "Plane-wave PAW DFT in our DFT code, with a dipole correction and Gaussian smearing of 0.01 eV, extrapolated to none. r²SCAN+rVV10 relaxed the slabs at a cutoff of 570 eV with the Γ point. rev-vdW-DF2, RPBE-D3, HSE06-D3 and ωB97M-V are self-consistent single points on those structures, at 510 eV (570 for ωB97M-V). D3 is the dftd3 library's, with zero damping for RPBE and Becke–Johnson damping for HSE06. VASP 6.6.1 repeated the main single points at 600 eV, from two starts of the spins and with a free moment. The free adsorbate is in a box, at Γ. Our DFT code's cutoffs are the middle of a smooth edge, and its single points have its search for lower electronic states. The slab's runs have no spin, and that with the adsorbate was tested for a magnetic state.", "slab": "The slab was cut from the bulk crystal, with five planes of Si. Its lowest layers are held at the bulk's places, and their cut bonds are capped with OH. Its top was annealed with the learned potential PET-MAD-S 1.6, and r²SCAN+rVV10 then chose among several forms. Its cell has 35 Si, 84 O and 28 H, and one adsorbate on one side, which is 0.70 per nm².", "search": "The learned potential PET-MAD with D3 proposed poses from 80 starts and 48 further moves. DFT took a few steps in 10 trials, and went on to relax 4. The search was for the whole molecule, and didn't look for its reactions, whose products may lie much lower. Starts were put in contact, so a barrier may lie between the gas and a structure here.", "known_errors": "Against 14 measured energies of small molecules on hydroxylated silica, r²SCAN+rVV10 failed our check. It missed them by 0.51 eV on average (95% of their mean), mostly binding too strongly, and changes between like cases by 0.30 eV (326%). The other methods' errors in the energies were 83% in rev-vdW-DF2, 78% in RPBE-D3, 101% in HSE06-D3 and 93% in ωB97M-V. All but one of those cases set a powder against the best site of a small patch of glass, which has deep hollows and strained Si. They leave out additions across a Si–O bond, by a rule made after the first results. On quartz, the one crystal, r²SCAN+rVV10's error was 5%. None of those adsorbates had P. In 76 adsorptions of molecules on silicon and, less often, its oxide and nitride, mostly weak ones, the mean differences from our values corrected to CCSD(T) were 8% (0.05 eV) for r²SCAN+rVV10, 10% for rev-vdW-DF2, 12% for ωB97M-V, 15% for RPBE-D3 and 17% for HSE06-D3. In 70 random cases, two searches that were at least as thorough as this one differed by over 0.05 eV in five (by up to 1.2 eV, or about 50%), and in a sixth only one of them found a minimum with the molecule whole. So a lower structure is missed in a few per cent or more. In 25 cases, 1.3 to 2 times the area moved the energy by 0.02 eV on average (1%), and 0.19 at most. In 27 cases on nine crystalline faces, a slab half as thick again moved it by 0.01 eV on average (1%) and 0.08 at most, but on rutile TiO₂(110) the thickness moved it by up to 0.3 eV (12%).", "adsorption_energy_eV": {"r²SCAN+rVV10": -0.25, "rev-vdW-DF2": -0.2, "RPBE-D3": -0.19, "HSE06-D3": -0.26, "ωB97M-V": -0.26, "r²SCAN+rVV10 in VASP": -0.25}, "agreement": "The 5 functionals agree on the sign. They span 0.07 eV, or 28% of r²SCAN+rVV10's value.", "in_r²SCAN+rVV10": {"geometry": {"about": "A bond here is a distance within 0.4 Å of the sum of two covalent radii, or 0.3 Å with H.", "binding": "No atom of it is within bonding distance of the surface, and it has no ordinary hydrogen bond.", "pair_that_comes_nearest_to_a_bond_ang": {"adsorbate P to surface Si": 3.82}, "height_of_its_lowest_P_over_the_outermost_O_ang": 2.23, "its_most_changed_bonds_free_and_adsorbed_ang": {"P–H": [[1.419, 1.417], [1.419, 1.418], [1.419, 1.418]]}, "largest_move_in_the_slab_but_for_H_ang": {"O": 0.03}, "shortest_distance_to_its_periodic_images_ang": 11.0}, "parts_of_the_energy_eV": {"straining_the_slab": 0.01, "straining_the_adsorbate": 0.0, "joining_the_two_in_those_shapes": -0.26}, "rVV10's_term_within_the_whole_eV": -0.12, "bader_charges_e": {"net_on_the_adsorbate's_atoms": 0.03}, "dipole_of_the_free_adsorbate_debye": 0.64, "shift_of_the_vacuum_level_on_adsorption_eV": -0.17, "vibrations": {"about": "Harmonic and unscaled. The slab is fixed. Modes against the surface are rough, and those under 100 cm⁻¹ aren't listed.", "free_per_cm": [2404, 2403, 2392, 1132, 1132, 1000], "adsorbed_per_cm": [2412, 2410, 2397, 1126, 1125, 992, 144, 121], "change_of_zero_point_energy_on_adsorption_eV": 0.03}, "structure": {"about": "In Å, from the slab's nearest atom, with z along the outward normal.", "cell_ang": [[12.878, 0.0, 0.0], [-6.439, 11.153, 0.0], [0.0, 0.0, 26.0]], "adsorbate": ["P 2.25 -1.21 2.23", "H 1.56 -2.16 3.02", "H 3.19 -0.90 3.25", "H 1.38 -0.15 2.58"], "nearest_atoms_of_the_slab": ["H 0.00 0.00 0.00", "H 2.39 1.22 0.12", "O 0.40 0.88 -0.17", "H 4.60 -1.56 0.06", "H 3.32 -3.52 0.14", "O -0.34 -1.76 0.12", "O 3.34 1.43 0.13", "O 4.28 -3.36 0.15", "O 1.31 -3.92 -0.17", "O 1.83 -1.77 -1.39", "O 5.03 -0.72 -0.18", "Si 0.59 -2.66 -0.89"]}}, "orbital_levels_from_the_vacuum_eV": {"about": "A thin slab's edges differ from a thick crystal's, and may be those of either face. An empty level within 1.2 eV of the vacuum is left out.", "r²SCAN+rVV10": {"clean_slab_over_the_whole_zone": {"highest_filled": -8.37, "lowest_empty": -1.91}, "free_adsorbate": {"highest_filled": -6.95}, "with_the_adsorbate_on_the_mesh": {"highest_filled": -7.02, "lowest_empty": -1.74, "shares_of_those_on_the_adsorbate": [0.9, 0.01]}}, "HSE06": {"clean_slab_over_the_whole_zone": {"highest_filled": -9.29, "lowest_empty": -1.64}, "free_adsorbate": {"highest_filled": -7.51}, "with_the_adsorbate_on_the_mesh": {"highest_filled": -7.55, "lowest_empty": -1.49, "shares_of_those_on_the_adsorbate": [0.91, 0.02]}}}, "runs_below": "They are those on the slab with its adsorbate, and any that ran out of memory. The references' had like inputs, and are left out with their warnings. The first steps were stopped after six on purpose, which our DFT code can call a failure.", "run_times": ["search for poses with the learned potential PET-MAD-S 1.6.0 and D3 (151 atoms): 2,431 s on 16 vCPUs (AMD EPYC).", "r²SCAN+rVV10 first steps from several poses in our DFT code, 3 runs (151 atoms): 156 to 322 s each on 8 vCPUs (AMD EPYC).", "r²SCAN+rVV10 relaxation in our DFT code, 4 runs (151 atoms): 33 to 103 s each on 8 vCPUs (AMD EPYC).", "r²SCAN+rVV10 forces at displaced structures, for vibrations, in our DFT code (151 atoms): 630 s on 8 vCPUs (AMD EPYC).", "r²SCAN+rVV10 single point in our DFT code, 2 runs (151 atoms): 122 to 192 s each on 8 vCPUs (AMD EPYC).", "rev-vdW-DF2 and RPBE single points in our DFT code (151 atoms): 39 s on 8 vCPUs (AMD EPYC).", "HSE06 single point in our DFT code (151 atoms): 13 s on one H200.", "ωB97M-V single point in our DFT code (151 atoms): 29 s on one H100."]}